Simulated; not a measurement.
{"formula": "PaCuPO", "space_group": "P4/nmm", "property": "orbital make-up of the electronic states", "method": {"name": "r²SCAN, with Löwdin's projections of the states", "program": "our DFT code", "known_error": "In our tests on 61 crystals, our DFT code and VASP agreed within 0.05 eV on a centre and 1 point on a share nine times in ten, but another choice of orbitals often changes a share by 10 to 60% of itself, and typically moves a centre by 0.1 eV, or by 0.3 for an early metal's d and 0.7 for a metal's p."}, "notes": ["Our DFT code projects the states on free atoms' orbitals, made orthogonal by Löwdin's method, and our own script averages over energy, so counts and shares are approximate.", "A shell's centre is the mean energy of the middle 80% of its filled states, over all its element's atoms, and its marks are the means around their 10% and 90% points. Its count includes its share of the bonds, so a formally empty shell has one too.", "What a shell has below the lowest energy that is counted, as in the 2s bands of N, O and F, is left out, so its count can be short.", "Energies are from the Fermi level, and states are counted down to −12 eV. A shell may have gaps between its marks, so its centre is a mean and needn't be a level. Weight in a distant band can pull a mark far out, and the centre too.", "In reality the 5f states of Pa are much changed by spin–orbit coupling and by correlation, which are left out, so their figures are only a rough guide.", "Densities of states are of both spins, and are converged to about 5%, except beside narrow peaks and in dips. Those at the Fermi level are averaged over about 0.1 eV, so beside a steep edge they take in its tail.", "The rest of the states lies in shells that aren't named, such as most elements' outer s, or in no orbital, as between the atoms. Most metals' empty p shells aren't projected on, so their neighbours' counts and shares take in part of that weight.", "The d shell of Pa is wide enough to take in part of the neighbours' states, so its weight in the filled states and at the Fermi level can be too high.", "The remaining notes are on the crystal's structure and ground state.", "Few compounds of Pa have been made, so a missing competing phase is likelier than usual.", "A partly filled 5f shell has several states in r²SCAN, and a calculation can end in one that is up to 0.1 eV per atom above the lowest, with another gap and another ranking of the magnetic orders. In our tests, r²SCAN's volumes for metals with moments on uranium, plutonium or americium ran from 6% too small to 15% too large.", "The ground state's moments on protactinium are the spins alone, without the orbital moments that spin–orbit coupling brings. The real moments on protactinium, and their order, may be quite different, and in many such metals they vanish.", "DFT can miss strong correlation in the 5f bands of protactinium, so the real states at the Fermi level may be quite different.", "r²SCAN can give a metal moments that are too large, or that the real one lacks, and can choose the wrong order."], "caution": "The crystal's structure or ground state is in some doubt; see the notes after the results.", "values": {"filled_shells": {"Pa 6d": {"electrons_per_atom": 2.1, "centre_eV": -5.42, "lower_mark_eV": -9.3, "upper_mark_eV": -1.4}, "Pa 5f": {"electrons_per_atom": 1.8, "centre_eV": -2.12, "lower_mark_eV": -6.5, "upper_mark_eV": -0.1}, "Cu 3d": {"electrons_per_atom": 9.7, "centre_eV": -3.99, "lower_mark_eV": -5.4, "upper_mark_eV": -2.4}, "P 3p": {"electrons_per_atom": 3.8, "centre_eV": -4.23, "lower_mark_eV": -6.7, "upper_mark_eV": -1.7}, "O 2p": {"electrons_per_atom": 4.6, "centre_eV": -6.38, "lower_mark_eV": -7.5, "upper_mark_eV": -4.8}}, "states_at_the_fermi_level_per_eV_per_atom": 0.48, "mean_states_per_eV_per_atom_in_ranges_from_the_fermi_level": {"−1.5 to 0 eV": 0.22, "−0.3 to 0 eV": 0.58, "0 to 0.3 eV": 0.65, "0 to 1.5 eV": 1.72}, "shares_at_the_fermi_level_percent": {"Pa 5f": 84, "Pa 6d": 7, "P 3p": 3, "Cu 3d": 2, "O 2p": 1, "the rest": 3}, "states_at_the_fermi_level_per_eV_per_atom_of_its_element": {"Pa 6d": 0.13, "Pa 5f": 1.61, "Cu 3d": 0.036, "P 3p": 0.055, "O 2p": 0.02}}, "structure": {"origin_choice": 2, "cell": {"a": 3.779, "c": 8.288}, "sites": [["Pa", "2c", 0.25, 0.25, 0.3336], ["Cu", "2a", 0.75, 0.25, 0], ["P", "2c", 0.25, 0.25, 0.8253], ["O", "2b", 0.75, 0.25, 0.5]], "relaxed_in": "r²SCAN", "starting_structure": "a calculated one from the Alexandria database"}, "ground_state": {"method": "r²SCAN", "program": "our DFT code", "energy_above_hull_meV_per_atom": 0, "magnetic_order": "ferromagnetic"}, "notes_on_the_results": {"notes": ["Within 1.5 eV of the Fermi level the density of states, per eV and atom and averaged over about 0.1 eV, is highest (2.34) at +1.10 eV. Within 1.5 eV of the Fermi level it is lowest (0.065) at −0.80 eV.", "The remaining notes are on the crystal's structure and ground state.", "Spin–orbit coupling takes the ground state's density of states at the Fermi level from 0.48 to 0.65 per eV per atom. So large a change may come from a sharp peak, and is then unreliable."]}, "run_times": {"this_property": ["Our DFT code, r²SCAN single point with density of states (8 atoms, 405 k-points, 2,312-point k-mesh for the density of states, spin-polarised): 35 s on 16 vCPUs (Intel Xeon)."]}}